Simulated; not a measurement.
{"formula": "Mg2AuAlSe4", "space_group": "I-42m", "property": "surface energy and band edges", "of": {"face": "(1 0 1)", "termination": "half a plane of Au, with Se at 0.77 Å beneath it as cut"}, "method": {"name": "r²SCAN+rVV10 on a slab", "program": "dft"}, "notes": ["The cut leaves half of one plane on each side, and a face that ends in a whole plane can have very different values.", "The cut breaks 5.3 Au–Se (2.63 Å) and 5.3 Mg–Se (2.56 Å) bonds per nm², for the two new faces together.", "The slab is bare and stoichiometric. A learned potential (PET-OMat) chose its cut and starting positions, from which r²SCAN+rVV10 relaxed it, with its middle held.", "The values leave out spin–orbit coupling.", "The remaining notes are on the crystal's structure and ground state.", "The gap in r²SCAN+rVV10 is typically 20 to 30% too narrow, by our tests."], "caution": "Some of these results are doubtful; see the notes after them.", "structure": {"cell": {"a": 5.92, "c": 11.374}, "sites": [["Mg", "4d", 0, 0.5, 0.25], ["Au", "2a", 0, 0, 0], ["Al", "2b", 0, 0, 0.5], ["Se", "8i", 0.2324, 0.2324, 0.3783]], "relaxed_in": "r²SCAN+rVV10", "starting_structure": "a calculated one from the Alexandria database", "slab": {"atoms": 64, "thickness_A": 21.0, "surface_cell": {"a": 5.92, "b": 12.82, "gamma": 90.0}}}, "values": {"surface_energy_J_per_m2": null, "ionisation_energy_eV": null, "electron_affinity_eV": null}, "ground_state": {"method": "r²SCAN+rVV10", "program": "dft", "energy_above_hull_meV_per_atom": 74, "magnetic_order": "none"}, "notes_on_the_results": {"notes": ["More than 3.5 Å below the face, neighbouring atoms move 0.7 Å against each other as the slab relaxes, so it may no longer be a piece of this crystal. So its figures are unreliable, and none is given as a value."], "on_the_method": {"known_error": "None applies, since it gives no value."}}, "run_times": {"this_property": ["The learned potential PET-OMat, first guess at the structure, which DFT may not use (8 atoms): 9 s on 4 vCPUs (AMD EPYC).", "The learned potential PET-OMat, screening and relaxations of candidate slabs, 3 runs (at most 128 atoms): from 43 s (1 face) to 7.6 min (13 faces) on 16 vCPUs, summing to 9.5 min.", "r²SCAN+rVV10 single point, 8 runs (cell with vacuum): from 19 s (40 atoms, 9 k-points) to 59 s (48 atoms, 8 k-points) on 16 vCPUs, summing to 4.5 min.", "r²SCAN+rVV10 single point, 7 runs: from 12 s (8 atoms, 54 k-points) to 54 s (24 atoms, 16 k-points, cell with vacuum) on 4 vCPUs (Intel Xeon), summing to 3.8 min.", "r²SCAN+rVV10 relaxation in a fixed cell, 8 runs (cell with vacuum): from 15 s (32 atoms, 9 k-points, 5 steps) to 93 s (64 atoms, 6 k-points, 9 steps) on 16 vCPUs, summing to 6.5 min.", "r²SCAN+rVV10 single point with band energies, 4 runs (cell with vacuum): from 64 s (40 atoms, 9 k-points, bands at 13 k-points) to 1.7 min (64 atoms, 8 k-points, bands at 18 k-points) on 16 vCPUs, summing to 5.6 min.", "r²SCAN+rVV10 single point with band energies, 2 runs (8 atoms, bands at 1 k-point): 10 s (32 k-points) and 11 s (75 k-points) on 4 vCPUs (Intel Xeon).", "HSE06 single point with band energies (8 atoms, 75 k-points, bands at 1 k-point): 17 s on 16 vCPUs (Intel Xeon).", "HSE06 single point (24 atoms, 9 k-points, cell with vacuum): 74 s on 16 vCPUs (Intel Xeon).", "Together these used 7.7 vCPU-hours.", "These runs were for 4 cuts of its faces together."]}}